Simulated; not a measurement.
{"material": "amorphous Si₇₀P₂₀Al₅Ge₅ oxide", "family": "silicate glasses and oxynitrides", "design": {"base": "Si", "second": "Ge", "second_percent": 5, "third": "Al", "third_percent": 5, "fourth": "P", "fourth_percent": 20, "nitrogen": 0}, "nominal_atomic_percent": {"Al": 1.63, "Ge": 1.63, "O": 67.48, "P": 6.5, "Si": 22.76}, "method": "One cell of this glass, which learned potentials quenched from the melt and DFT then relaxed. One cell's values scatter about the glass's. Springs kept the hot anions from pairing. So fast a quench leaves more disorder than a real glass has, and the composition may really crystallise or unmix. VASP then calculated the cells in r²SCAN+rVV10 at one k-point, without spin. A cell counts as relaxed if no force is over 0.15 eV/Å. A learned potential proposes how the ions follow a strain or a field, and directions in which it slides are pinned. That can leave one cell's modulus a fifth too high. The moduli are Voigt's averages, an upper bound. Neighbours are counted within 1.32 times the cation's usual distance to its three nearest anions, and their means are over the cations. The mean bond length averages each kind of bond's median. The formation energy is from the elements' crystals and molecules, whose runs had their own cutoff and k-meshes, with no correction. The electrons' responses are plain r²SCAN's. The spectrum is of independent electrons on a finer mesh, with the empty bands raised by HSE06's shift. Tauc's line is fitted where α is 30,000 to 200,000 per cm, and no gap is given where it ends well below the cells' lowest transitions. The index is at 633 nm, from ε∞ in a finite field, with that spectrum's dispersion.", "check_against_measurements": {"summary": "Against measurements on dense films and bulk glasses of oxides and oxynitrides, this method's mean error, and its root-mean-square error in a change, were: density 1% low and 5% (45 cases); Young's modulus 18% low and 21% (29 cases); index 1% high and 3% (34 cases); dielectric constant κ 3% low and 37% (76 cases); Tauc gap 13% low and 23% (31 cases, and 1 with no value). Over amorphous materials of all sorts, they were 1% high and 2% for 50 bond lengths, and 1% high and 13% for 53 coordination numbers. No formation energy or thermal conductivity was compared.", "properties": {"density": {"bar": "met", "least_change_taken_as_resolved": "12%"}, "Young's modulus": {"bar": "missed, with an error in a change of 21% (23% among films), against a bar of 11% and 64% for predicting no change", "least_change_taken_as_resolved": "26%"}, "refractive index": {"bar": "missed, with an error in a change of 4.1% among films, against a bar of 3.5% and 19% for predicting no change", "least_change_taken_as_resolved": "7%"}, "dielectric constant κ": {"bar": "missed, with an error in a change of 37% (45% among films), against a bar of 15% and 90% for predicting no change", "least_change_taken_as_resolved": "57%"}, "Tauc gap": {"bar": "missed, with an error in a change of 23%, against a bar of 9% and 39% for predicting no change", "least_change_taken_as_resolved": "26%"}, "mean bond length": {"bar": "missed, with an error in a change of 2.7% among films, against a bar of 2% and 22% for predicting no change", "least_change_taken_as_resolved": "4%"}, "mean coordination number": {"bar": "missed, with an error in a change of 13% (15% among films), against a bar of 10% and 69% for predicting no change", "least_change_taken_as_resolved": "17%"}}}, "atoms_in_the_cell": {"Al": 1, "Ge": 2, "O": 69, "P": 7, "Si": 23}, "density_g_per_cm3": 2.405, "youngs_modulus_gpa": 62.514, "mean_coordination": 4.0, "mean_bond_length_angstrom": 1.613, "formation_energy_ev_per_atom": -2.741, "static_dielectric_constant": 4.358, "refractive_index": 1.492, "tauc_gap_ev": 6.487, "bulk_modulus_gpa": 37.677, "shear_modulus_gpa": 25.548, "electronic_dielectric_constant": 2.199, "hse06_gap_between_levels_at_gamma_ev": 4.156, "failures": [], "structure_from_the_learned_potential": {"cubic_cell_side_angstrom": 11.377, "positions_angstrom": {"Al": [[1.243, 3.068, 3.206]], "Ge": [[2.592, 7.922, 7.916], [0.013, 7.777, 3.03]], "O": [[10.525, 2.183, 0.707], [5.116, 8.393, 5.305], [7.478, 5.769, 9.194], [1.714, 4.476, 4.1], [8.053, 5.866, 1.991], [1.9, 3.754, 8.136], [6.742, 4.389, 3.901], [3.215, 4.55, 6.16], [8.691, 2.102, 4.533], [4.203, 4.06, 3.654], [11.262, 2.327, 3.976], [1.648, 10.687, 10.176], [4.474, 2.592, 0.243], [8.556, 8.625, 5.752], [3.624, 9.166, 7.35], [2.169, 1.674, 9.64], [4.048, 0.102, 10.335], [2.315, 10.563, 2.469], [6.632, 1.117, 6.695], [10.318, 4.426, 8.022], [5.399, 7.109, 8.473], [1.741, 9.758, 5.104], [2.772, 6.154, 7.977], [8.748, 3.499, 9.775], [3.539, 6.499, 4.423], [8.87, 2.103, 7.593], [11.133, 2.177, 8.841], [5.954, 6.866, 3.327], [4.779, 10.991, 5.627], [0.703, 3.817, 10.523], [4.113, 8.624, 2.879], [4.75, 5.0, 1.029], [10.505, 9.068, 2.256], [7.225, 6.529, 6.82], [0.321, 8.793, 0.042], [8.275, 6.389, 4.466], [8.655, 10.411, 7.586], [6.916, 1.344, 9.282], [6.736, 3.533, 8.078], [9.871, 6.529, 6.567], [6.938, 0.195, 4.175], [0.985, 3.743, 1.667], [11.292, 8.001, 4.763], [6.361, 0.623, 0.414], [9.178, 9.104, 0.082], [3.963, 4.402, 9.981], [1.171, 7.998, 6.879], [6.045, 2.46, 2.319], [10.92, 9.739, 6.475], [10.812, 10.98, 0.796], [8.971, 0.613, 2.377], [4.302, 0.549, 1.923], [2.065, 8.162, 9.532], [0.863, 5.352, 6.556], [2.185, 0.887, 0.609], [9.322, 10.97, 4.901], [2.322, 1.645, 2.986], [10.148, 4.819, 0.585], [6.162, 9.715, 7.379], [9.493, 3.969, 2.935], [7.782, 8.095, 8.628], [8.759, 0.658, 11.035], [6.358, 3.95, 10.783], [2.89, 9.008, 0.509], [1.656, 7.909, 2.543], [5.329, 2.165, 4.792], [10.653, 6.293, 2.684], [10.085, 4.16, 5.46], [7.14, 10.278, 9.827]], "P": [[4.772, 4.159, 11.191], [2.193, 4.951, 7.225], [0.695, 8.969, 5.746], [10.432, 9.455, 0.724], [6.833, 6.878, 8.315], [2.653, 0.476, 10.482], [2.778, 0.589, 2.043]], "Si": [[7.257, 2.002, 7.855], [5.349, 1.605, 1.15], [9.328, 9.981, 6.168], [4.9, 9.555, 6.403], [7.419, 9.673, 8.374], [11.269, 3.629, 0.548], [7.271, 4.176, 9.495], [10.606, 5.109, 6.612], [9.568, 5.286, 2.016], [9.756, 3.017, 8.586], [7.272, 0.36, 10.496], [1.135, 2.888, 9.318], [2.765, 8.993, 2.125], [3.166, 4.926, 4.496], [8.495, 0.611, 3.94], [5.605, 3.276, 3.642], [7.195, 5.853, 3.377], [4.679, 7.577, 3.982], [9.71, 0.828, 0.935], [8.485, 7.03, 5.902], [5.897, 0.754, 5.305], [1.763, 9.144, 10.743], [9.913, 3.122, 4.235]]}}, "structure_relaxed_by_dft": {"cubic_cell_side_angstrom": 11.388, "positions_angstrom": {"Al": [[1.251, 3.062, 3.225]], "Ge": [[2.626, 7.92, 7.911], [0.011, 7.787, 3.031]], "O": [[10.542, 2.185, 0.696], [5.136, 8.412, 5.319], [7.389, 5.775, 9.2], [1.719, 4.483, 4.1], [8.065, 5.864, 1.996], [1.9, 3.747, 8.142], [6.771, 4.383, 3.902], [3.206, 4.536, 6.17], [8.701, 2.099, 4.538], [4.222, 4.085, 3.676], [11.283, 2.33, 4.008], [1.669, 10.699, 10.184], [4.433, 2.613, 0.273], [8.559, 8.633, 5.767], [3.619, 9.202, 7.34], [2.157, 1.675, 9.673], [4.053, 0.128, 10.362], [2.327, 10.574, 2.478], [6.676, 1.114, 6.665], [10.328, 4.44, 8.033], [5.358, 7.126, 8.398], [1.717, 9.779, 5.099], [2.751, 6.141, 7.987], [8.733, 3.524, 9.771], [3.536, 6.518, 4.466], [8.894, 2.113, 7.594], [11.138, 2.196, 8.873], [5.947, 6.851, 3.358], [4.788, 11.015, 5.624], [0.716, 3.832, 10.544], [4.116, 8.633, 2.901], [4.817, 5.006, 1.032], [10.512, 9.065, 2.229], [7.235, 6.522, 6.821], [0.342, 8.81, 0.04], [8.282, 6.397, 4.466], [8.67, 10.403, 7.618], [6.946, 1.329, 9.261], [6.739, 3.526, 8.052], [9.883, 6.54, 6.571], [6.953, 0.19, 4.161], [0.994, 3.721, 1.681], [11.296, 8.01, 4.766], [6.352, 0.657, 0.392], [9.213, 9.117, 0.045], [3.937, 4.419, 10.018], [1.202, 7.995, 6.864], [6.048, 2.463, 2.318], [10.931, 9.717, 6.496], [10.828, 10.988, 0.786], [9.004, 0.605, 2.387], [4.3, 0.553, 1.92], [2.086, 8.179, 9.525], [0.862, 5.337, 6.56], [2.184, 0.879, 0.619], [9.333, 10.98, 4.929], [2.318, 1.636, 2.992], [10.17, 4.821, 0.597], [6.167, 9.748, 7.389], [9.519, 3.967, 2.945], [7.738, 8.089, 8.635], [8.758, 0.662, 11.055], [6.327, 3.892, 10.758], [2.907, 9.031, 0.513], [1.654, 7.928, 2.544], [5.341, 2.165, 4.781], [10.668, 6.292, 2.701], [10.08, 4.166, 5.474], [7.138, 10.282, 9.852]], "P": [[4.764, 4.166, 11.211], [2.188, 4.942, 7.233], [0.696, 8.967, 5.751], [10.456, 9.465, 0.704], [6.795, 6.882, 8.293], [2.655, 0.484, 10.502], [2.779, 0.587, 2.048]], "Si": [[7.278, 1.997, 7.836], [5.339, 1.62, 1.146], [9.342, 9.983, 6.193], [4.908, 9.582, 6.408], [7.415, 9.681, 8.396], [11.292, 3.634, 0.557], [7.242, 4.169, 9.482], [10.614, 5.117, 6.62], [9.583, 5.285, 2.027], [9.764, 3.032, 8.601], [7.276, 0.365, 10.5], [1.143, 2.897, 9.339], [2.775, 9.002, 2.131], [3.168, 4.939, 4.509], [8.517, 0.603, 3.948], [5.617, 3.288, 3.641], [7.203, 5.856, 3.379], [4.683, 7.588, 4.007], [9.727, 0.829, 0.934], [8.495, 7.036, 5.903], [5.914, 0.754, 5.29], [1.785, 9.15, 10.746], [9.925, 3.121, 4.252]]}}, "run_times": ["melt and quench on the learned potential PET-MAD-S 1.6 (with VASP's single points, to correct its pressure), 6 runs (98 to 102 atoms): 8,544 to 16,786 s each on 4 vCPUs (AMD EPYC).", "r²SCAN+rVV10 relaxation in VASP, 6 runs (98 to 102 atoms): 322 to 1,959 s each on 16 vCPUs (AMD EPYC, Intel Xeon).", "r²SCAN response to a field in VASP, 4 runs (98 to 102 atoms): 1,384 to 1,868 s each on 16 vCPUs (AMD EPYC).", "r²SCAN+rVV10 force constants in VASP, 4 runs (98 to 102 atoms): 959 to 1,209 s each on 16 vCPUs (AMD EPYC, Intel Xeon).", "r²SCAN+rVV10 elastic constants in VASP, 6 runs (98 to 102 atoms): 1,494 to 3,534 s each on 16 vCPUs (AMD EPYC, Intel Xeon).", "HSE06 levels in VASP, 4 runs (98 to 102 atoms): 138 to 234 s each on 16 vCPUs (AMD EPYC, Intel Xeon).", "r²SCAN optical spectrum in VASP, 4 runs (98 to 102 atoms): 390 to 1,462 s each on 16 vCPUs (AMD EPYC).", "r²SCAN response to a field in VASP (again, by damped steps, as the Born charges had missed their sum rule), 2 runs (99 to 102 atoms): 1,523 to 2,455 s each on 16 vCPUs (AMD EPYC, Intel Xeon)."]}